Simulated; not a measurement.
{"formula": "Sr4N2IF", "space_group": "R-3m", "property": "electric field gradients and quadrupole couplings", "method": {"name": "r²SCAN", "program": "dft", "known_error": "In our tests on 74 crystals, 83 quadrupole couplings of various elements lay typically 10% from the measured ones, and within 25% four times in five, though small ones can be far off."}, "notes": ["The gradients are for atoms at rest. Vzz is the tensor's principal value of largest size. A coupling is the size of eQVzz/h, for the isotope's tabulated quadrupole moment Q (Stone, IAEA, INDC(NDS)-0833, 2021). A site's number counts its element's sites in the structure's order.", "Spin–orbit coupling is left out, which can move the gradients at and beside I. In our tests it moved some heavy elements' by next to nothing, and Bi's in Bi₂Se₃ by over half.", "The remaining notes are on the crystal's structure and ground state.", "The gap in r²SCAN is typically 20 to 30% too narrow, by our tests."], "values": {"sites": {"Sr1": {"Vzz_1e21_V_per_m2": 6.69, "asymmetry": 0.0, "isotope": "87Sr", "quadrupole_coupling_size_MHz": 49.4, "highest_NQR_line_MHz": 8.23}, "Sr2": {"Vzz_1e21_V_per_m2": 2.7, "asymmetry": 0.0, "isotope": "87Sr", "quadrupole_coupling_size_MHz": 19.9, "highest_NQR_line_MHz": 3.32}, "N": {"Vzz_1e21_V_per_m2": 1.17, "asymmetry": 0.0, "isotope": "14N", "quadrupole_coupling_size_MHz": 0.576, "highest_NQR_line_MHz": 0.432}, "I": {"Vzz_1e21_V_per_m2": 22.2, "asymmetry": 0.0, "Vzz_axis": "along c", "isotope": "127I", "quadrupole_coupling_size_MHz": 369, "highest_NQR_line_MHz": 111}, "F": {"Vzz_1e21_V_per_m2": -1.37, "asymmetry": 0.0}}}, "structure": {"cell": {"a": 3.903, "c": 41.43}, "sites": [["Sr", "6c", 0, 0, 0.1272], ["Sr", "6c", 0, 0, 0.396], ["N", "6c", 0, 0, 0.2384], ["I", "3a", 0, 0, 0], ["F", "3b", 0, 0, 0.5]], "relaxed_in": "r²SCAN", "starting_structure": "a calculated one, made by putting other elements into a structure from the Materials Project or the Crystallography Open Database and relaxing it with the learned potential PET-OMat"}, "ground_state": {"method": "r²SCAN", "program": "dft", "energy_above_hull_meV_per_atom": 17, "magnetic_order": "none"}, "notes_on_the_results": {"notes": ["By Löwdin's projections, I's p orbital along the axis of Vzz holds 1.68 electrons, and the two across it 1.80 each on average. These counts move charge from anions to cations, so they compare only between sites with like neighbours, and to about 0.03 electron. In our tests an imbalance of under 0.2 electron followed the gradient poorly."]}, "run_times": {"this_property": ["r²SCAN single point with electric field gradients (8 atoms, 256 k-points): 8 s on 4 vCPUs (Intel Xeon).", "r²SCAN single point (8 atoms, 256 k-points): 12 s on 4 vCPUs (Intel Xeon).", "Together these used 80 vCPU-seconds."]}}